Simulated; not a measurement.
{"material": "amorphous Si₀.₇Al₀.₃O₀.₇₄N₀.₇₄ on monolayer MoS₂", "family": "amorphous insulators on monolayer channels", "design": {"channel": "MoS2", "host": "Si", "guest": "Al", "share": 0.3, "nitrogen": 0.5}, "what": "one periodic stack of amorphous Si₀.₇Al₀.₃O₀.₇₄N₀.₇₄ and monolayer MoS₂, with two interfaces", "formula": "Al17Mo12H8N43O43S24Si39", "method": "A stack is periodic, with one perfect trigonal prismatic sheet of 12 formula units between the two faces of a film of the insulator. The film was melted and quenched alone by the learned potential PET-MAD, with every mass set to 25 u, and four hydrogens on each face, which extra anions balance (two H₂O in an oxide). Restraints kept it within 21 Å, the anions apart, and each hydrogen on an anion near its face. That potential, with D3's dispersion, laid the sheet on the film and set the stack's height. Then r²SCAN+rVV10 relaxed its atoms for up to about eight steps at Γ, and r²SCAN at one other k-point lined up the sheet and the film's middle by the potentials at their atoms. The insulator's edges are medians over 6 cells of the glass alone, which PET-MAD quenched and r²SCAN relaxed. They are from PBE0 with 1/ε∞ of exact exchange, in one snapshot of PET-MAD's zero-point and 300 K vibrations. The sheet is cut from the 2H crystal, as r²SCAN+rVV10 relaxes that. Its edges are the free sheet's in HSE06, each moved as spin–orbit coupling moves r²SCAN's. The code is our DFT code, but for the crystal, the spin–orbit shifts and the glass's ε∞, which are VASP's.", "check_against_measurements": {"summary": "This method failed its check, against 20 barriers for holes by photoemission on MoS₂ and WS₂ of one or more layers. A change of insulator was 1.31 eV off (root mean square), where 0.5 was allowed and predicting no change gives 1.28. The values were 1.0 eV off, and the worst, one each of TiO₂ and ZnO, 2.5 eV. Three changes of channel on silica were 0.95 eV off, against 0.57. Six conduction edges by internal photoemission were from 0.4 eV too low to 1.4 eV too high. These figures are from before hydrogen was tethered to the anions in the melt. The channel's gap, which the barrier for electrons subtracts, is unchecked, as are the density, the permittivity and the bonds.", "properties": {}}, "caveats": ["The barriers rest on the dipoles of the film's faces, which the potential and the assumed amount of hydrogen set, and the standard errors leave that out. The potential feels no long-range field, and nothing keeps a film unpolarised. So a stack's barriers are for the film's middle, between faces whose own can differ by 2 eV. An insulator that is grown on a sheet may meet it quite differently, and its screening of the sheet's gap isn't included.", "A stack has a gap if r²SCAN gives it over 0.3 eV at its one k-point. The others are averaged in, and the mean is unsound if they are the majority.", "By our own rule, a cell is partly crystallised if its cations' strongest Bragg peak is over half a perfect crystal's. Glassy ones have 0.15 to 0.4 of it, and some lie between.", "The hybrid's gaps of these glasses can miss those of real films by about 2 eV either way. Silica's is 9.9 eV against a measured 8.9 (Afanas'ev and Stesmans, 2000).", "The quick quench leaves defects in some films, such as molecules of water, or silicon with under four anions."], "against_photoemission": "This very pair wasn't compared. In the check's SiO₂ on monolayer MoS₂, the insulator's conduction edge over the channel's valence edge is 1.41 eV above one group's measured value. In the check's SiO₂ on multilayer MoS₂, the insulator's conduction edge over the channel's valence edge is 0.97 eV above one group's measured value. Nitrogen moves the valence edge, and this design may miss by another amount.", "this_stack": {"electron_barrier_ev": 3.12, "hole_barrier_ev": 0.753, "r2scan_gap_at_one_k_point_ev": 0.083}, "mean_of_all_stacks": {"electron_barrier_ev": 2.565, "hole_barrier_ev": 1.308, "percent_with_a_gap": 75.0}, "partly_crystallised": false, "strongest_bragg_peak_of_the_cations": 0.192, "closest_pair_across_without_hydrogen": {"atoms": "S–O", "angstrom": 1.62}, "hydrogens_on_no_anion": 0, "oxygens_with_two_or_more_hydrogens": 0, "silicons_with_under_four_anions": 3, "quench_ps": 13.8, "structure_from_learned_potential": {"lattice_angstrom": [[11.0, 0.0, 0.0], [-5.5, 9.526, 0.0], [0.0, 0.0, 27.026]], "sites_fractional": [["Mo", 0.1586, 0.6592, 0.067], ["S", 0.8247, 0.3261, 0.0091], ["S", 0.8257, 0.3274, 0.1231], ["Mo", 0.3253, 0.9938, 0.0672], ["S", 0.9923, 0.6632, 0.0105], ["S", 0.9912, 0.6585, 0.1249], ["Mo", 0.1581, 0.1594, 0.067], ["S", 0.8254, 0.8272, 0.0098], ["S", 0.8204, 0.8228, 0.1264], ["Mo", 0.3243, 0.4923, 0.0661], ["S", 0.9898, 0.1565, 0.0098], ["S", 0.9932, 0.1614, 0.1248], ["Mo", 0.4913, 0.8268, 0.0668], ["S", 0.158, 0.4934, 0.0087], ["S", 0.1576, 0.492, 0.1237], ["Mo", 0.4917, 0.3259, 0.0662], ["S", 0.1567, 0.9915, 0.0104], ["S", 0.1591, 0.9949, 0.1252], ["Mo", 0.6615, 0.6627, 0.0678], ["S", 0.3242, 0.3252, 0.0089], ["S", 0.3258, 0.3259, 0.1231], ["Mo", 0.8257, 0.99, 0.0687], ["S", 0.4936, 0.661, 0.0094], ["S", 0.4908, 0.6602, 0.1238], ["Mo", 0.6576, 0.1602, 0.0665], ["S", 0.3247, 0.8271, 0.0096], ["S", 0.3246, 0.8264, 0.1246], ["Mo", 0.825, 0.4932, 0.0666], ["S", 0.4908, 0.159, 0.0089], ["S", 0.4923, 0.1611, 0.1241], ["Mo", 0.9886, 0.8275, 0.0689], ["S", 0.6592, 0.4948, 0.0094], ["S", 0.6582, 0.4921, 0.1243], ["Mo", 0.992, 0.3262, 0.0662], ["S", 0.6602, 0.993, 0.01], ["S", 0.6569, 0.9941, 0.1244], ["O", 0.8994, 0.5143, 0.9082], ["Si", 0.6577, 0.1118, 0.6279], ["Si", 0.208, 0.4753, 0.2615], ["O", 0.9956, 0.2282, 0.779], ["N", 0.1372, 0.532, 0.5073], ["Si", 0.0367, 0.8992, 0.6823], ["O", 0.6581, 0.6579, 0.6681], ["N", 0.7183, 0.2448, 0.4975], ["N", 0.8334, 0.0839, 0.3206], ["Al", 0.4037, 0.7836, 0.4284], ["O", 0.0454, 0.1265, 0.6165], ["Si", 0.733, 0.0265, 0.44], ["O", 0.7406, 0.5965, 0.5312], ["O", 0.6874, 0.2455, 0.7402], ["Al", 0.6407, 0.4939, 0.3844], ["O", 0.8086, 0.5588, 0.348], ["N", 0.6165, 0.3372, 0.4183], ["O", 0.575, 0.0509, 0.2962], ["O", 0.7687, 0.374, 0.8268], ["Si", 0.8745, 0.73, 0.324], ["N", 0.6458, 0.9263, 0.853], ["N", 0.4025, 0.085, 0.4597], ["N", 0.3926, 0.5776, 0.6322], ["Si", 0.956, 0.3695, 0.2697], ["N", 0.3134, 0.8297, 0.2843], ["Si", 0.8996, 0.5205, 0.8479], ["Al", 0.93, 0.0551, 0.761], ["Si", 0.5892, 0.3443, 0.6324], ["Al", 0.3389, 0.0649, 0.6554], ["Si", 0.3123, 0.9443, 0.4193], ["Si", 0.1948, 0.9122, 0.7754], ["N", 0.4478, 0.4866, 0.7267], ["N", 0.8476, 0.0782, 0.4898], ["Al", 0.0675, 0.6193, 0.4724], ["N", 0.4202, 0.9162, 0.3822], ["Si", 0.8077, 0.3425, 0.6985], ["O", 0.251, 0.7932, 0.7672], ["Si", 0.6315, 0.2656, 0.7948], ["O", 0.7613, 0.769, 0.1947], ["O", 0.6542, 0.6017, 0.4458], ["O", 0.687, 0.0887, 0.569], ["N", 0.0857, 0.5354, 0.2535], ["O", 0.2518, 0.7934, 0.4527], ["N", 0.7348, 0.4434, 0.6674], ["O", 0.9137, 0.7431, 0.666], ["N", 0.9211, 0.8099, 0.38], ["Si", 0.4225, 0.6103, 0.7617], ["Al", 0.0196, 0.1265, 0.2841], ["O", 0.0065, 0.7101, 0.5075], ["N", 0.2566, 0.5465, 0.7816], ["Si", 0.7727, 0.6127, 0.6859], ["Si", 0.5882, 0.5297, 0.5009], ["N", 0.1053, 0.6136, 0.3578], ["O", 0.9644, 0.0144, 0.2333], ["Si", 0.4934, 0.5343, 0.6658], ["O", 0.2969, 0.0765, 0.7753], ["Al", 0.5463, 0.0848, 0.4913], ["N", 0.4607, 0.7678, 0.7303], ["Si", 0.727, 0.8967, 0.3389], ["Si", 0.9607, 0.8182, 0.8467], ["N", 0.0134, 0.0356, 0.7054], ["Al", 0.6933, 0.8302, 0.811], ["Si", 0.1404, 0.1761, 0.6723], ["N", 0.3362, 0.5154, 0.2188], ["N", 0.2539, 0.3789, 0.5602], ["O", 0.5472, 0.8137, 0.327], ["Si", 0.7585, 0.3192, 0.4387], ["N", 0.0506, 0.5431, 0.823], ["Si", 0.13, 0.4405, 0.5544], ["O", 0.7368, 0.9338, 0.7489], ["N", 0.5305, 0.1713, 0.6282], ["O", 0.0952, 0.0717, 0.3288], ["O", 0.3403, 0.2665, 0.4042], ["O", 0.1197, 0.8671, 0.8287], ["O", 0.3401, 0.7846, 0.8486], ["Si", 0.0634, 0.9715, 0.376], ["O", 0.5115, 0.5945, 0.5356], ["Al", 0.1761, 0.2567, 0.4091], ["O", 0.0492, 0.0685, 0.4196], ["O", 0.5425, 0.1107, 0.8206], ["N", 0.8953, 0.919, 0.8178], ["Al", 0.2079, 0.5173, 0.6444], ["O", 0.1598, 0.27, 0.4733], ["Si", 0.813, 0.1799, 0.5274], ["Si", 0.4522, 0.9063, 0.3223], ["Si", 0.9007, 0.2399, 0.3627], ["O", 0.9977, 0.7405, 0.2895], ["O", 0.8821, 0.8505, 0.4813], ["Si", 0.4494, 0.6189, 0.3492], ["N", 0.7748, 0.1811, 0.4089], ["Si", 0.4491, 0.2553, 0.4422], ["N", 0.7275, 0.8987, 0.4027], ["N", 0.0735, 0.3049, 0.2679], ["N", 0.1529, 0.9686, 0.6325], ["Si", 0.4145, 0.4977, 0.5814], ["Al", 0.3725, 0.2421, 0.7477], ["Si", 0.7236, 0.0896, 0.2712], ["N", 0.297, 0.5386, 0.3159], ["O", 0.1239, 0.3244, 0.671], ["Si", 0.317, 0.785, 0.7094], ["O", 0.7493, 0.5944, 0.7457], ["Al", 0.4973, 0.9437, 0.8414], ["N", 0.5011, 0.4259, 0.6177], ["O", 0.9604, 0.278, 0.5604], ["N", 0.3525, 0.6136, 0.4024], ["O", 0.5656, 0.9441, 0.4668], ["N", 0.7888, 0.8141, 0.2984], ["N", 0.1512, 0.0921, 0.531], ["Al", 0.053, 0.4102, 0.7745], ["Al", 0.9735, 0.2492, 0.6265], ["N", 0.8808, 0.3604, 0.3288], ["O", 0.2079, 0.6497, 0.6796], ["N", 0.3054, 0.2042, 0.6849], ["N", 0.5331, 0.3469, 0.7835], ["N", 0.448, 0.3493, 0.4965], ["N", 0.9074, 0.4791, 0.4291], ["Si", 0.5894, 0.5189, 0.769], ["O", 0.8677, 0.6505, 0.8378], ["Si", 0.2219, 0.6615, 0.8133], ["O", 0.9625, 0.8612, 0.904], ["Si", 0.93, 0.5075, 0.3664], ["N", 0.5667, 0.6452, 0.7988], ["Si", 0.8911, 0.7461, 0.5243], ["Si", 0.077, 0.006, 0.584], ["N", 0.5738, 0.5814, 0.35], ["Si", 0.8075, 0.8845, 0.2384], ["N", 0.6121, 0.9626, 0.6566], ["Al", 0.0048, 0.0569, 0.484], ["Al", 0.7856, 0.7794, 0.4259], ["O", 0.7015, 0.9528, 0.2393], ["O", 0.9349, 0.8569, 0.5709], ["N", 0.0814, 0.3357, 0.3798], ["N", 0.8159, 0.2422, 0.6516], ["O", 0.1989, 0.9593, 0.3883], ["N", 0.8042, 0.2443, 0.2396], ["Si", 0.6152, 0.8949, 0.7073], ["O", 0.3526, 0.936, 0.6896], ["Si", 0.2626, 0.2712, 0.5165], ["O", 0.956, 0.4315, 0.7253], ["O", 0.0844, 0.852, 0.7316], ["Si", 0.1934, 0.52, 0.3675], ["Al", 0.1297, 0.6919, 0.2929], ["H", 0.3402, 0.8596, 0.2486], ["H", 0.8199, 0.2295, 0.2036], ["H", 0.3211, 0.4484, 0.1911], ["H", 0.4364, 0.5608, 0.2309], ["H", 0.7297, 0.0227, 0.8604], ["H", 0.9401, 0.464, 0.9234], ["H", 0.9114, 0.9853, 0.847], ["H", 0.9762, 0.8074, 0.9293]]}, "structure_after_r2scan": {"lattice_angstrom": [[11.0, 0.0, 0.0], [-5.5, 9.526, 0.0], [0.0, 0.0, 27.026]], "sites_fractional": [["Mo", 0.1122, 0.6622, 0.0699], ["S", 0.7786, 0.33, 0.0116], ["S", 0.7784, 0.3311, 0.1269], ["Mo", 0.2789, 0.9962, 0.0697], ["S", 0.946, 0.6647, 0.0127], ["S", 0.9466, 0.6599, 0.1287], ["Mo", 0.1107, 0.1612, 0.0696], ["S", 0.78, 0.8304, 0.0143], ["S", 0.7773, 0.8232, 0.1273], ["Mo", 0.2792, 0.4968, 0.0689], ["S", 0.9427, 0.1605, 0.0124], ["S", 0.9477, 0.1664, 0.1281], ["Mo", 0.4462, 0.8299, 0.0692], ["S", 0.1116, 0.4965, 0.0115], ["S", 0.1137, 0.4958, 0.1272], ["Mo", 0.4452, 0.3288, 0.0689], ["S", 0.1112, 0.9948, 0.0123], ["S", 0.1158, 0.9983, 0.1284], ["Mo", 0.6101, 0.6607, 0.0702], ["S", 0.2773, 0.328, 0.0112], ["S", 0.2772, 0.3281, 0.1258], ["Mo", 0.7782, 0.9971, 0.0719], ["S", 0.4468, 0.6637, 0.0112], ["S", 0.4435, 0.6632, 0.127], ["Mo", 0.6119, 0.1633, 0.0695], ["S", 0.2786, 0.8293, 0.0118], ["S", 0.2796, 0.8293, 0.1275], ["Mo", 0.7788, 0.497, 0.0696], ["S", 0.4452, 0.1617, 0.0116], ["S", 0.4454, 0.1633, 0.1272], ["Mo", 0.9479, 0.829, 0.0716], ["S", 0.6126, 0.497, 0.0114], ["S", 0.6097, 0.4929, 0.1276], ["Mo", 0.9455, 0.3302, 0.0694], ["S", 0.6145, 0.9968, 0.0122], ["S", 0.6088, 0.9972, 0.1282], ["O", 0.9149, 0.5212, 0.9086], ["Si", 0.671, 0.1132, 0.6281], ["Si", 0.2233, 0.4748, 0.2608], ["O", 0.0054, 0.2268, 0.7792], ["N", 0.148, 0.5327, 0.5076], ["Si", 0.0482, 0.8977, 0.682], ["O", 0.668, 0.6577, 0.6681], ["N", 0.7259, 0.2396, 0.496], ["N", 0.8455, 0.0816, 0.3185], ["Al", 0.4148, 0.7841, 0.428], ["O", 0.0587, 0.1275, 0.6163], ["Si", 0.7429, 0.0251, 0.4387], ["O", 0.7514, 0.5963, 0.5304], ["O", 0.7001, 0.2458, 0.7407], ["Al", 0.6527, 0.4953, 0.3843], ["O", 0.8205, 0.5574, 0.3472], ["N", 0.6265, 0.3359, 0.4167], ["O", 0.5868, 0.0523, 0.2953], ["O", 0.7798, 0.3727, 0.8284], ["Si", 0.8803, 0.725, 0.3211], ["N", 0.6576, 0.9269, 0.8529], ["N", 0.4084, 0.0828, 0.4575], ["N", 0.4005, 0.5747, 0.6318], ["Si", 0.9718, 0.3706, 0.2684], ["N", 0.3243, 0.8328, 0.2827], ["Si", 0.9113, 0.5206, 0.8477], ["Al", 0.9431, 0.0545, 0.7606], ["Si", 0.5991, 0.3433, 0.6327], ["Al", 0.35, 0.0637, 0.6551], ["Si", 0.3194, 0.9415, 0.4174], ["Si", 0.2048, 0.9103, 0.7753], ["N", 0.4589, 0.4866, 0.7266], ["N", 0.8561, 0.0745, 0.4888], ["Al", 0.078, 0.6185, 0.4721], ["N", 0.4298, 0.9148, 0.3808], ["Si", 0.8197, 0.3432, 0.6988], ["O", 0.2615, 0.7914, 0.7675], ["Si", 0.6438, 0.266, 0.7952], ["O", 0.7644, 0.7852, 0.1857], ["O", 0.6628, 0.5987, 0.4454], ["O", 0.7027, 0.0884, 0.5701], ["N", 0.1027, 0.5364, 0.2522], ["O", 0.2604, 0.7911, 0.4508], ["N", 0.7448, 0.4426, 0.6678], ["O", 0.924, 0.7423, 0.6658], ["N", 0.9246, 0.8116, 0.3759], ["Si", 0.4338, 0.6097, 0.7619], ["Al", 0.0314, 0.1262, 0.2823], ["O", 0.0179, 0.7111, 0.5068], ["N", 0.2677, 0.5465, 0.7817], ["Si", 0.7826, 0.6122, 0.6855], ["Si", 0.5978, 0.5267, 0.5008], ["N", 0.1173, 0.6127, 0.3562], ["O", 0.9748, 0.0166, 0.2295], ["Si", 0.5031, 0.5343, 0.6654], ["O", 0.3091, 0.0743, 0.7756], ["Al", 0.5527, 0.082, 0.4885], ["N", 0.4724, 0.7679, 0.7308], ["Si", 0.7367, 0.8915, 0.3374], ["Si", 0.9699, 0.8149, 0.8463], ["N", 0.0257, 0.0339, 0.7053], ["Al", 0.7047, 0.8293, 0.8113], ["Si", 0.1525, 0.176, 0.6726], ["N", 0.3519, 0.5061, 0.218], ["N", 0.2639, 0.377, 0.5591], ["O", 0.5572, 0.8128, 0.3248], ["Si", 0.7685, 0.3177, 0.4375], ["N", 0.0624, 0.5421, 0.8236], ["Si", 0.1387, 0.4365, 0.5535], ["O", 0.7495, 0.9305, 0.749], ["N", 0.5421, 0.1706, 0.6282], ["O", 0.1056, 0.0676, 0.3256], ["O", 0.3522, 0.2688, 0.4026], ["O", 0.1293, 0.8655, 0.8288], ["O", 0.3516, 0.7838, 0.849], ["Si", 0.0716, 0.9702, 0.3737], ["O", 0.5211, 0.5917, 0.5353], ["Al", 0.1875, 0.2572, 0.4089], ["O", 0.0602, 0.0682, 0.4176], ["O", 0.5549, 0.1114, 0.8211], ["N", 0.9073, 0.9185, 0.8184], ["Al", 0.2156, 0.5151, 0.645], ["O", 0.1692, 0.2675, 0.4727], ["Si", 0.8212, 0.1756, 0.5267], ["Si", 0.4625, 0.9069, 0.3212], ["Si", 0.9142, 0.24, 0.3618], ["O", 0.0042, 0.7351, 0.2869], ["O", 0.8923, 0.8485, 0.479], ["Si", 0.4646, 0.6224, 0.3485], ["N", 0.7865, 0.1803, 0.4071], ["Si", 0.4592, 0.2545, 0.4408], ["N", 0.7353, 0.8975, 0.401], ["N", 0.0886, 0.3048, 0.2654], ["N", 0.1633, 0.9657, 0.6319], ["Si", 0.4236, 0.4951, 0.5812], ["Al", 0.3844, 0.2397, 0.7475], ["Si", 0.7359, 0.0928, 0.2709], ["N", 0.3121, 0.5389, 0.315], ["O", 0.1351, 0.3224, 0.6727], ["Si", 0.3291, 0.7851, 0.7095], ["O", 0.76, 0.5956, 0.7454], ["Al", 0.5086, 0.9437, 0.8411], ["N", 0.5123, 0.426, 0.6174], ["O", 0.9705, 0.2764, 0.5588], ["N", 0.3669, 0.6154, 0.4013], ["O", 0.574, 0.941, 0.4653], ["N", 0.7959, 0.8109, 0.2927], ["N", 0.1616, 0.0903, 0.5302], ["Al", 0.0645, 0.4092, 0.7748], ["Al", 0.9896, 0.2558, 0.6256], ["N", 0.8948, 0.36, 0.3271], ["O", 0.2195, 0.6498, 0.68], ["N", 0.3172, 0.2028, 0.6849], ["N", 0.5452, 0.3464, 0.7834], ["N", 0.4578, 0.347, 0.4954], ["N", 0.9189, 0.4774, 0.4281], ["Si", 0.6004, 0.5182, 0.7689], ["O", 0.8762, 0.6477, 0.8362], ["Si", 0.2333, 0.6611, 0.8134], ["O", 0.9671, 0.8463, 0.9049], ["Si", 0.9421, 0.5068, 0.3655], ["N", 0.5778, 0.6444, 0.7992], ["Si", 0.9012, 0.7464, 0.5231], ["Si", 0.0874, 0.005, 0.5836], ["N", 0.5984, 0.5968, 0.3502], ["Si", 0.8173, 0.8929, 0.2366], ["N", 0.6218, 0.9644, 0.6578], ["Al", 0.0153, 0.0557, 0.4828], ["Al", 0.7914, 0.7762, 0.4241], ["O", 0.7116, 0.9586, 0.2357], ["O", 0.9436, 0.8577, 0.5696], ["N", 0.0949, 0.336, 0.3782], ["N", 0.8294, 0.2444, 0.6517], ["O", 0.2037, 0.952, 0.386], ["N", 0.8193, 0.246, 0.2381], ["Si", 0.6273, 0.8951, 0.7079], ["O", 0.3615, 0.9356, 0.6906], ["Si", 0.273, 0.2688, 0.5159], ["O", 0.9677, 0.4325, 0.7261], ["O", 0.0934, 0.8487, 0.7318], ["Si", 0.2071, 0.5209, 0.3666], ["Al", 0.1413, 0.6918, 0.2918], ["H", 0.3514, 0.8669, 0.2474], ["H", 0.8396, 0.2259, 0.2033], ["H", 0.3573, 0.4207, 0.2078], ["H", 0.4489, 0.5823, 0.2286], ["H", 0.7407, 0.0257, 0.8577], ["H", 0.9722, 0.4871, 0.923], ["H", 0.9229, 0.9846, 0.8476], ["H", 0.9572, 0.7721, 0.9267]]}, "definitions": "The barrier for holes is the channel's valence edge less the insulator's, and that for electrons is the insulator's conduction edge less the channel's. By our own rule, the glass's valence edge passes over one filled level for every 20 anions, which in oxides usually puts it 0.2 to 0.7 eV under the highest, and with nitrogen can put it further. Its conduction edge passes over up to as many empty levels that are spread over fewer than ten atoms.", "run_times": ["r²SCAN and HSE06 on the channel in our DFT code, 2 runs (3 to 12 atoms): 8 to 30 s each on 16 vCPUs (AMD EPYC, Intel Xeon).", "melt, quench and vibrations of the glass with PET-MAD, 6 runs (124 atoms): 2,562 to 3,800 s each on 4 vCPUs (AMD EPYC).", "r²SCAN relaxation of the glass in our DFT code, 6 runs (124 atoms): 82 to 322 s each on 16 vCPUs (AMD EPYC, Intel Xeon).", "levels of the glass in our DFT code, once with HSE06 and twice with dielectric-dependent PBE0, 6 runs (124 atoms): 240 to 288 s each on 16 vCPUs (AMD EPYC).", "melt and quench of the film with PET-MAD, 16 runs (150 atoms): 2,241 to 3,450 s each on 4 vCPUs (AMD EPYC).", "relaxation of the sheet on the film with PET-MAD and D3, 16 runs (186 atoms): 435 to 943 s each on 4 vCPUs (AMD EPYC).", "r²SCAN+rVV10 relaxation of the stack in our DFT code, 16 runs (186 atoms): 49 to 140 s each on 16 vCPUs (AMD EPYC, Intel Xeon)."]}